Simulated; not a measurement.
{"formula": "CuFe3Cr8S16", "space_group": "P-4m2", "property": "band gap", "method": {"name": "HSE06, without phonons or spin–orbit coupling", "program": "dft", "known_error": "In our tests HSE06 and r²SCAN disagreed on which magnets are half-metals, as on Co₂MnSi and Co₂FeSi, and we have no test of one spin's gap against measurement."}, "notes": ["HSE06 exaggerates a metal's splitting of the spins, and can make a half-metal of one that really has no such gap, or no moments.", "The calculation keeps the crystal's symmetry, so it could miss a gap that needs orbitals or charges to order, or atoms to pair.", "The remaining notes are on the crystal's structure and ground state.", "Without a U, r²SCAN can turn an insulating sulfide or selenide with moments into a metal, as r²SCAN did GaV₄S₈ in our tests, though most such metals had no gap in HSE06 either.", "r²SCAN can give a metal moments that are too large, or that the real one lacks, and can choose the wrong order."], "values": {"band_gap_eV": 0.0, "gap_of_one_spin_eV": 1.91}, "structure": {"cell": {"a": 7.029, "c": 9.934}, "sites": [["Cu", "1a", 0, 0, 0], ["Fe", "1c", 0.5, 0.5, 0.5], ["Fe", "2g", 0, 0.5, 0.2479], ["Cr", "4j", 0.2496, 0, 0.3722], ["Cr", "4k", 0.2459, 0.5, 0.8749], ["S", "4j", 0.2342, 0, 0.6172], ["S", "4j", 0.2664, 0, 0.1323], ["S", "4k", 0.2314, 0.5, 0.6335], ["S", "4k", 0.2664, 0.5, 0.1164]], "relaxed_in": "r²SCAN", "starting_structure": "a calculated one from the Materials Project"}, "ground_state": {"method": "r²SCAN", "program": "dft", "energy_above_hull_meV_per_atom": 0, "band_gap_eV": 0.0, "magnetic_order": "ferrimagnetic"}, "notes_on_the_results": {"notes": ["It is a half-metal in HSE06: the minority spin has a gap of 1.91 eV, with the Fermi level about 0.2 eV above the gap's lower edge.", "In r²SCAN it is a half-metal too."]}, "run_times": {"this_property": ["HSE06 single point with band energies, 2 runs (28 atoms, 32 k-points, bands at 3 k-points, spin-polarised): 26 to 52 min each on 32 vCPUs (AMD EPYC).", "PBEsol+U single point, 6 runs (28 atoms, 4 k-points, spin-polarised): 14 to 22 s each on 4 vCPUs (AMD EPYC), summing to 1.9 min.", "PBEsol+U search for the lowest filling of the orbitals (28 atoms, 4 k-points, spin-polarised, light settings): 6.1 min on 4 vCPUs (AMD EPYC).", "Together these used 42 vCPU-hours."]}}